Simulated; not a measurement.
{"formula": "Sc4O4S3", "space_group": "Amm2", "property": "band gap", "method": {"name": "HSE06, without phonons or spin–orbit coupling, but for the values that name the coupling", "program": "dft", "known_error": "In our tests on 150 semiconductors to which it gave 1 to 4 eV, HSE06 missed the measured gap by 0.3 eV on average, and was up to about 1 eV too narrow in ionic ones."}, "notes": ["Coordinates of k are in the reciprocal axes of the conventional cell."], "values": {"band_gap_eV": 2.59, "gap_type": "direct", "valence_top_at": "zone-boundary point k = (0.5, 0, 0)", "conduction_bottom_at": "zone-boundary point k = (0.5, 0, 0)", "least_direct_gap_eV": 2.59, "band_gap_with_spin_orbit_eV": 2.59}, "structure": {"cell": {"a": 7.825, "b": 3.513, "c": 11.323}, "sites": [["Sc", "2a", 0, 0, 0], ["Sc", "2b", 0.5, 0, 0.0134], ["Sc", "4c", 0.2381, 0, 0.677], ["O", "2a", 0, 0, 0.5928], ["O", "2b", 0.5, 0, 0.6139], ["O", "4c", 0.2459, 0, 0.0767], ["S", "2a", 0, 0, 0.3191], ["S", "4c", 0.3642, 0, 0.3436]], "relaxed_in": "r²SCAN", "starting_structure": "a calculated one from the Alexandria database"}, "ground_state": {"method": "r²SCAN", "program": "dft", "energy_above_hull_meV_per_atom": 52, "band_gap_eV": 1.93, "magnetic_order": "none"}, "notes_on_the_results": {"notes": ["Spin–orbit coupling doesn't change the gap in r²SCAN on this structure, and so is taken not to change HSE06's."]}, "run_times": {"this_property": ["HSE06 single point with band energies (11 atoms, 81 k-points, bands at 8 k-points): 21 s on 16 vCPUs (AMD EPYC).", "r²SCAN+SOC single point with band energies (11 atoms, 81 k-points, with a search for the band edges over many further k-points): 23 s on 16 vCPUs (AMD EPYC).", "Together these used 12 vCPU-minutes.", "Of these, the runs added for a study of the band edges with spin–orbit coupling (methods run: r²SCAN+SOC) used 6.1 vCPU-minutes.", "A calculation may also rest on runs that weren't added for it."]}}